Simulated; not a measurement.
{"formula": "Hf3Cu4Ga2", "space_group": "C2/m", "property": "relaxed structure and formation energy", "method": {"name": "r²SCAN", "program": "dft", "known_error": "On alloys and other crystals with few anions or none in our tests, it missed measured formation enthalpies by 0.05 eV per atom and volumes by 1.5% on average. Its competing phases and elements may have used any of our builds. Put on one zero, their energies agreed within 0.13 meV per atom in nine of ten, but about one magnetic run in fifty ended in another state."}, "notes": ["A learned potential took the relaxation's first steps, and DFT finished it. No distortion of lower symmetry was looked for, except any that an order of spins or orbitals brings, so the crystal may be unstable against one.", "The values with spin–orbit coupling rest on a further run, with no atom moved. All the others leave it out.", "The hull is built from a list of measured and predicted phases of these elements, in the same method. Most of those were relaxed by a learned potential and then loosely by DFT, which in a few left the potential's cell as it was.", "In our tests the cohesive energies of 22 transition metals missed by 0.4 eV per atom on average, and a compound carries its elements' errors in proportion.", "The states at the Fermi level are averaged over about 0.1 eV.", "A label such as Hf1 counts that element's sites, in the structure's order.", "The formation energy is relative to hcp Hf, fcc Cu and α-Ga."], "values": {"formation_energy_eV_per_atom": -0.317, "energy_above_hull_meV_per_atom": 54, "cohesive_energy_eV_per_atom": 4.8, "band_gap_eV": 0.0, "states_at_fermi_level_per_eV_per_atom": 0.52, "unenhanced_sommerfeld_coefficient_mJ_per_K2_per_mol_of_atoms": 1.23, "density_g_per_cm3": 10.91, "volume_Å3_per_atom": 15.71, "magnetic_order": "none", "formation_energy_with_spin_orbit_eV_per_atom": -0.316, "band_gap_with_spin_orbit_eV": 0.0, "states_at_fermi_level_with_spin_orbit_per_eV_per_atom": 0.52, "dimensions_of_bonding": 3, "is_polar": false, "nearest_neighbours_Å": {"Cu–Cu": 2.43, "Cu–Ga": 2.43, "Hf–Cu": 2.69}, "neighbours": {"Hf1": "8 Cu (4 at 2.79, 2 at 2.97 and 2 at 3.05 Å), 4 Ga at 2.90 Å and 2 Hf at 3.11 Å", "Hf2": "8 Cu at 2.69 to 2.96 Å, 4 Ga (1 at 2.81, 2 at 2.89 and 1 at 2.98 Å) and 2 Hf at 3.10 and 3.11 Å", "Cu1": "3 Ga (2 at 2.43 and 1 at 2.76 Å), 1 Cu at 2.47 Å and 6 Hf at 2.79 to 3.05 Å", "Cu2": "2 Cu at 2.43 Å, 2 Ga at 2.43 and 3.02 Å and 6 Hf at 2.69 to 2.97 Å", "Ga": "5 Cu (3 at 2.43, 1 at 2.76 and 1 at 3.02 Å) and 6 Hf at 2.81 to 2.98 Å"}, "shortest_distances_of_other_pairs_Å": {"Ga–Ga": 3.84}, "lowest_mixture_of_other_formulas": [{"formula": "HfCuGa", "space_group": "P6_3mc", "share_of_atoms": 0.667, "formation_energy_eV_per_atom": -0.467, "structure_is_from": "Alexandria"}, {"formula": "Hf7Cu10", "space_group": "Cmce", "share_of_atoms": 0.195, "formation_energy_eV_per_atom": -0.19, "structure_is_from": "the Materials Project"}, {"formula": "Hf2Cu7", "space_group": "C2/m", "share_of_atoms": 0.138, "formation_energy_eV_per_atom": -0.168, "structure_is_by_analogy": true}], "energy_above_that_mixture_meV_per_atom": 54}, "structure": {"cell": {"a": 9.578, "b": 4.163, "c": 7.937, "beta": 116.64}, "sites": [["Hf", "2a", 0, 0, 0], ["Hf", "4i", 0.3406, 0, 0.3211], ["Cu", "4i", 0.0847, 0, 0.4197], ["Cu", "4i", 0.2932, 0, 0.9598], ["Ga", "4i", 0.3813, 0, 0.7166]], "relaxed_in": "r²SCAN", "before_relaxation": {"source": "a calculated one from the Alexandria database", "space_group": "C2/m", "cell": {"a": 9.651, "b": 4.209, "c": 8.008, "beta": 117.17}, "sites": [["Hf", "2a", 0, 0, 0], ["Hf", "4i", 0.3403, 0, 0.322], ["Cu", "4i", 0.0819, 0, 0.4165], ["Cu", "4i", 0.2919, 0, 0.9583], ["Ga", "4i", 0.3819, 0, 0.7172]]}}, "notes_on_the_results": {"notes": ["Another structure of this formula, one built by analogy with a form of Hf₃Cu₄Si₂, in space group P-62m, lies 45 meV per atom below the crystal. That structure has a formation energy of −0.363 eV per atom and 15.5 Å³ per atom, and is listed with 9 atoms in its primitive cell. On its own mesh of k-points, that structure's gap is zero in r²SCAN.", "No lower state came from starting with parallel or opposed spins."]}, "run_times": {"relaxation_and_ground_state": ["The learned potential PET-MAD, first guess at the structure, which DFT may not use (9 atoms): 6 s on 4 vCPUs (AMD EPYC).", "r²SCAN single point, 4 runs (9 atoms): from 16 s (240 k-points, light settings) to 25 s (72 k-points, spin-polarised) on 4 vCPUs (Intel Xeon), summing to 80 s.", "r²SCAN single point, 9 runs: from 8 s to 38 s (both of those: 9 atoms, 240 k-points, spin-polarised, light settings) on 16 vCPUs (Intel Xeon), summing to 2.9 min.", "r²SCAN relaxation (9 atoms, 288 k-points, 6 steps): 13 s on 16 vCPUs (Intel Xeon).", "r²SCAN single point with band energies (9 atoms, 375 k-points, bands at 432 k-points): 23 s on 16 vCPUs (Intel Xeon).", "r²SCAN single point with density of states (9 atoms, 162 k-points, 1,296-point k-mesh for the density of states): 18 s on 16 vCPUs (Intel Xeon).", "r²SCAN+SOC single point with density of states (9 atoms, 162 k-points, 1,296-point k-mesh for the density of states): 49 s on 16 vCPUs (Intel Xeon).", "Together these used 79 vCPU-minutes."]}}